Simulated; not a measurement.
{"material": "amorphous SiO₂/largely crystalline HfO₂ with an oxide layer of 50% B and 50% Sc", "family": "dipole layers between amorphous silica and largely crystalline hafnia", "design": {"dopant": "B", "codopant": "Sc", "share": 50}, "added_cations_1e14_per_cm2": {"B": 3.63, "Sc": 3.63}, "method": "Learned potentials made this structure. NEP89 quenched the two films, and PET-MAD relaxed them, and then, with every mass set to 25 u, melted the middle of the stack at 5000 K, held it at 3200 K for 4.5 ps, cooled it to 1400 K in 9 ps and then to 100 K, and relaxed it. r²SCAN at 500 eV (PAW, Γ point, dipole correction) then relaxed it for up to 12 steps, towards 0.12 eV/Å. Atoms tagged 0 stayed where the potentials put them, and those tagged 2 moved as one body. The undoped stacks' and crystalline oxides' values were calculated beforehand in the DFT code, with the same PAW files. A threshold shift is the vacuum step of a blank, which is the same stack with a layer of HfO₂, less this stack's.", "check_against_measurements": "This method missed its check: for six elements, differences between mean shifts were 0.32 V off, where 0.25 was allowed and predicting no change gives 0.44. That supports a large change's direction, and not its size. The other quantities are unchecked. No measured shift was compared for B. Measured with Sc alone, in other stacks: −0.05 V for a whole film of its oxide, with fixed charge taken out (Adachi et al., ECS Transactions 11(4), 157, 2007).", "limits": "There is no silicon channel, gate metal or fixed charge, and the layer was put at the interface by hand. The potentials have no explicit long-range electrostatics. PET-MAD's energies favour large dipoles more than r²SCAN's do, so it probably exaggerates differences between layers. The slab's free faces can set its gap. The melt's height is fixed by an assumed volume for each oxide, which the added thickness mostly repeats.", "note": "This is one small glass. Its step scatters from glass to glass by 0.6 to 1.2 V, depending on the layer, so only the mean of many is a prediction. A state's shares are as the DFT code divides it among the atoms, and another division would give other shares.", "zero_of_the_shifts": "The blank only adds HfO₂ to HfO₂, which should shift nothing, yet its vacuum step lies 0.26 ± 0.05 V from that of the stack with no layer, for an unknown cause. So the zero of these shifts is unsure by about that much, and those from the blank were mostly more negative than the measured ones. This layer's mean shift is negative from the blank and positive from the stack with no layer, so the calculation doesn't show which way it moves a threshold.", "threshold_shift_of_all_cells_V": {"mean": -0.208, "standard_error": 0.075, "cells": 126, "mean_from_the_stack_with_no_layer": 0.061}, "left_out_of_the_mean_because": "the gap was under 0.2 eV", "r2SCAN": {"vacuum_step_hafnia_less_silica_eV": -4.127, "slab_gap_eV": 0.029, "highest_filled_state_shares": {"Si": 0.04, "O": 0.96, "Hf": 0.0, "B": 0.0, "Sc": 0.0}, "lowest_empty_state_shares": {"Si": 0.0, "O": 0.34, "Hf": 0.34, "B": 0.01, "Sc": 0.31}, "threshold_shift_V": 2.21, "largest_force_left_eV_per_angstrom": 0.071, "dopants": {"B": {"effective_coordination_number": 3.15, "oxygen_bond_angstrom": 1.394, "share_of_its_oxygens_on_Si": 0.46, "share_of_its_oxygens_on_Hf": 0.54}, "Sc": {"effective_coordination_number": 4.54, "oxygen_bond_angstrom": 2.064, "share_of_its_oxygens_on_Si": 0.24, "share_of_its_oxygens_on_Hf": 0.76}}, "Si_O_Si_bridges": 43, "oxygens_on_one_Si": 11, "O_O_bonds": 0}, "structure_from_the_learned_potentials": {"cell_angstrom": [10.5, 10.5, 28.0], "elements": "Si Si O O Si O Si O O O O O Si O O O Si O O O O Si O O Si O O O O O Si O O O O O O Si O O Si O O O Si O O O O O O Si O Si O O O Si O Si Si O Si Si Si Si Si O Si O Si O O O O Hf O Hf O O Hf O O Hf Hf Hf O Hf Hf O Hf O O O O O O O O Hf Hf O O O Hf Hf O Hf O O O O O Hf O O Hf Hf O O O Hf O O O O O Hf O O O Hf Hf O O O O Hf Hf Hf O O O O O O B Sc B O O B O Sc Sc Sc O O O O O O O B", "tags": "11101100101010010100111100111001100011101110011100100000011110100000011022212222111112112111122221212221221222112112221111211121112221221121212111111111111111111111", "positions_angstrom": [[9.868, 7.004, 11.471], [10.122, 4.429, 13.112], [9.648, 7.225, 9.874], [8.092, 8.083, 7.473], [9.516, 2.13, 8.92], [7.789, 4.95, 11.128], [3.524, 4.917, 7.499], [3.116, 3.634, 6.554], [0.774, 0.261, 12.907], [4.098, 6.416, 5.007], [4.233, 3.535, 11.144], [0.769, 2.7, 5.578], [1.211, 9.148, 12.856], [2.774, 8.664, 5.977], [2.64, 6.227, 7.14], [7.954, 1.768, 9.178], [5.498, 5.743, 5.639], [0.03, 2.867, 10.044], [1.29, 6.825, 5.051], [4.812, 10.078, 5.571], [6.915, 7.324, 10.388], [4.191, 4.935, 10.327], [0.095, 4.611, 14.724], [2.632, 1.609, 10.324], [6.309, 0.128, 5.765], [5.06, 5.32, 7.146], [5.087, 8.236, 11.925], [3.594, 6.188, 11.198], [3.251, 4.635, 9.055], [6.863, 2.955, 7.208], [2.055, 2.389, 6.534], [5.271, 1.932, 9.226], [2.532, 8.752, 11.945], [10.346, 6.828, 7.392], [1.585, 2.335, 8.092], [8.13, 5.674, 8.486], [10.073, 1.603, 14.976], [7.859, 10.076, 13.835], [4.791, 1.056, 11.731], [6.619, 6.899, 5.583], [10.128, 1.338, 13.358], [10.483, 0.744, 9.089], [8.435, 6.919, 12.283], [3.594, 10.123, 8.006], [2.75, 7.057, 5.746], [0.082, 5.582, 12.047], [5.656, 5.201, 9.705], [7.222, 9.035, 12.786], [6.418, 1.572, 5.006], [9.166, 7.465, 5.151], [8.676, 0.714, 12.994], [3.431, 10.082, 6.4], [10.021, 4.987, 5.641], [7.791, 7.989, 5.866], [2.642, 0.963, 6.036], [6.151, 4.342, 5.032], [6.517, 0.387, 7.35], [3.64, 7.561, 12.103], [0.036, 8.315, 12.112], [1.234, 1.795, 9.53], [4.251, 1.976, 10.536], [9.66, 3.036, 7.561], [7.146, 5.766, 9.85], [9.029, 7.041, 8.312], [10.364, 6.546, 5.781], [6.956, 3.012, 5.575], [6.589, 1.735, 8.236], [8.534, 3.008, 5.179], [9.867, 3.431, 5.986], [10.376, 2.861, 12.774], [6.651, 7.708, 11.981], [7.341, 9.453, 5.313], [6.044, 7.358, 22.988], [8.436, 9.107, 20.981], [3.236, 0.358, 22.935], [6.046, 3.985, 17.152], [5.715, 2.108, 21.177], [9.853, 0.354, 21.466], [6.044, 0.358, 22.988], [3.187, 9.109, 20.979], [0.618, 7.285, 17.716], [6.421, 4.604, 15.257], [9.709, 7.319, 19.273], [3.695, 2.068, 18.588], [8.509, 5.193, 15.525], [7.188, 9.107, 22.566], [1.896, 7.323, 19.232], [0.575, 2.145, 18.887], [4.602, 7.358, 21.461], [5.407, 2.047, 17.382], [3.087, 9.171, 18.81], [9.693, 0.696, 19.264], [8.901, 9.454, 14.911], [5.715, 5.607, 21.176], [3.186, 2.109, 20.979], [0.794, 0.355, 22.991], [3.186, 5.611, 20.979], [4.054, 10.068, 14.85], [8.484, 3.859, 22.94], [8.529, 5.508, 18.85], [1.94, 5.605, 22.566], [6.044, 3.859, 22.99], [0.465, 9.106, 21.178], [7.36, 5.758, 17.176], [7.189, 5.607, 22.566], [1.939, 2.106, 22.566], [4.725, 5.403, 17.545], [7.189, 2.107, 22.567], [0.794, 3.856, 22.994], [3.235, 3.858, 22.934], [7.198, 3.842, 18.789], [4.93, 7.149, 15.671], [8.436, 2.109, 20.982], [5.709, 7.318, 17.586], [4.393, 0.317, 19.342], [3.236, 7.358, 22.937], [9.852, 7.356, 21.466], [4.603, 3.859, 21.462], [7.229, 0.255, 18.434], [9.686, 3.689, 19.384], [4.501, 9.102, 17.33], [3.161, 5.559, 18.887], [0.464, 5.606, 21.179], [4.38, 7.372, 19.229], [8.874, 7.116, 15.272], [7.188, 7.32, 19.086], [0.464, 2.106, 21.181], [1.465, 4.213, 16.354], [4.369, 3.81, 19.377], [1.94, 3.744, 18.549], [0.796, 7.356, 22.991], [1.941, 9.104, 22.565], [9.852, 3.855, 21.467], [2.94, 2.664, 16.483], [8.485, 7.358, 22.941], [8.485, 0.356, 22.939], [3.107, 4.387, 14.986], [8.245, 8.965, 18.65], [4.604, 0.359, 21.463], [3.24, 8.436, 15.369], [5.714, 9.109, 21.175], [0.142, 2.608, 16.96], [8.436, 5.61, 20.981], [1.991, 8.699, 17.087], [6.417, 6.177, 12.833], [3.515, 7.05, 13.659], [3.561, 3.097, 15.295], [4.953, 0.819, 13.629], [7.757, 5.597, 12.391], [2.029, 0.788, 18.634], [7.028, 8.76, 16.976], [9.647, 2.403, 15.979], [9.593, 8.593, 17.027], [4.893, 5.678, 14.353], [5.964, 10.486, 16.756], [7.924, 1.984, 19.085], [9.972, 5.49, 17.252], [6.673, 0.289, 14.726], [2.088, 5.945, 17.067], [8.492, 4.777, 13.408], [4.481, 2.476, 14.586], [8.484, 3.097, 16.141], [1.494, 8.68, 14.371], [9.069, 8.378, 15.715]]}, "structure_after_r2SCAN": {"cell_angstrom": [10.5, 10.5, 28.0], "elements": "Si Si O O Si O Si O O O O O Si O O O Si O O O O Si O O Si O O O O O Si O O O O O O Si O O Si O O O Si O O O O O O Si O Si O O O Si O Si Si O Si Si Si Si Si O Si O Si O O O O Hf O Hf O O Hf O O Hf Hf Hf O Hf Hf O Hf O O O O O O O O Hf Hf O O O Hf Hf O Hf O O O O O Hf O O Hf Hf O O O Hf O O O O O Hf O O O Hf Hf O O O O Hf Hf Hf O O O O O O B Sc B O O B O Sc Sc Sc O O O O O O O B", "tags": "11101100101010010100111100111001100011101110011100100000011110100000011022212222111112112111122221212221221222112112221111211121112221221121212111111111111111111111", "positions_angstrom": [[10.04, 6.93, 11.365], [10.392, 4.281, 12.844], [9.713, 7.257, 9.827], [8.092, 8.083, 7.473], [9.499, 2.068, 8.866], [7.913, 4.797, 11.006], [3.524, 4.917, 7.499], [3.116, 3.634, 6.554], [1.085, 0.161, 12.582], [4.098, 6.416, 5.007], [4.188, 3.311, 11.106], [0.769, 2.7, 5.578], [1.48, 9.054, 12.644], [2.774, 8.664, 5.977], [2.64, 6.227, 7.14], [7.939, 1.758, 9.19], [5.498, 5.743, 5.639], [0.015, 2.727, 10.023], [1.29, 6.825, 5.051], [4.812, 10.078, 5.571], [6.912, 7.145, 10.338], [4.27, 4.694, 10.275], [0.39, 4.419, 14.454], [2.572, 1.427, 10.282], [6.309, 0.128, 5.765], [5.06, 5.32, 7.146], [5.25, 8.083, 12.041], [3.839, 5.98, 11.187], [3.26, 4.585, 9.046], [6.863, 2.955, 7.208], [2.055, 2.389, 6.534], [5.241, 1.908, 9.164], [2.716, 8.52, 11.707], [10.346, 6.828, 7.392], [1.585, 2.335, 8.092], [8.13, 5.674, 8.486], [10.275, 1.376, 14.65], [8.227, 9.916, 13.55], [4.78, 0.785, 11.539], [6.619, 6.899, 5.583], [10.414, 1.191, 13.026], [10.446, 0.661, 8.955], [8.612, 6.766, 12.165], [3.594, 10.123, 8.006], [2.75, 7.057, 5.746], [0.299, 5.492, 11.837], [5.746, 4.894, 9.672], [7.435, 8.93, 12.56], [6.418, 1.572, 5.006], [9.166, 7.465, 5.151], [8.996, 0.516, 12.627], [3.431, 10.082, 6.4], [10.021, 4.987, 5.641], [7.791, 7.989, 5.866], [2.642, 0.963, 6.036], [6.151, 4.342, 5.032], [6.517, 0.387, 7.35], [3.807, 7.362, 12.02], [0.221, 8.188, 12.097], [1.203, 1.66, 9.45], [4.189, 1.776, 10.416], [9.66, 3.036, 7.561], [7.164, 5.605, 9.79], [9.029, 7.041, 8.312], [10.364, 6.546, 5.781], [6.956, 3.012, 5.575], [6.589, 1.735, 8.236], [8.534, 3.008, 5.179], [9.867, 3.431, 5.986], [10.679, 2.725, 12.54], [6.809, 7.547, 11.916], [7.341, 9.453, 5.313], [6.416, 7.058, 22.627], [8.808, 8.807, 20.619], [3.608, 0.058, 22.574], [6.35, 3.703, 16.856], [6.086, 1.808, 20.816], [10.225, 0.054, 21.105], [6.415, 0.059, 22.627], [3.558, 8.809, 20.617], [0.949, 7.01, 17.396], [6.692, 4.354, 14.985], [10.067, 7.049, 18.943], [4.032, 1.782, 18.232], [8.804, 4.963, 15.256], [7.559, 8.807, 22.204], [2.232, 7.015, 18.911], [0.914, 1.828, 18.516], [4.974, 7.058, 21.1], [5.739, 1.758, 17.051], [3.417, 8.918, 18.492], [10.068, 0.34, 18.927], [9.267, 9.213, 14.569], [6.086, 5.307, 20.815], [3.558, 1.809, 20.618], [1.166, 0.055, 22.63], [3.558, 5.311, 20.618], [4.606, 9.888, 14.768], [8.856, 3.559, 22.579], [8.858, 5.24, 18.512], [2.311, 5.305, 22.205], [6.415, 3.559, 22.628], [0.836, 8.807, 20.817], [7.647, 5.501, 16.882], [7.56, 5.307, 22.205], [2.311, 1.806, 22.205], [5.019, 5.143, 17.17], [7.56, 1.807, 22.205], [1.166, 3.556, 22.633], [3.606, 3.558, 22.573], [7.54, 3.588, 18.48], [5.279, 6.953, 15.366], [8.807, 1.809, 20.62], [6.063, 7.05, 17.269], [4.744, 0.04, 19.007], [3.607, 7.058, 22.576], [10.223, 7.056, 21.105], [4.974, 3.559, 21.101], [7.587, 0.002, 18.079], [10.049, 3.386, 19.03], [4.836, 8.804, 17.072], [3.492, 5.278, 18.526], [0.835, 5.306, 20.818], [4.735, 7.048, 18.913], [9.198, 6.874, 14.986], [7.55, 7.082, 18.76], [0.835, 1.806, 20.82], [1.793, 3.928, 16.001], [4.743, 3.518, 19.003], [2.297, 3.429, 18.207], [1.167, 7.056, 22.63], [2.312, 8.805, 22.204], [10.223, 3.556, 21.106], [3.272, 2.362, 16.142], [8.856, 7.058, 22.58], [8.857, 0.056, 22.578], [3.41, 4.085, 14.651], [8.597, 8.742, 18.294], [4.975, 0.059, 21.102], [3.596, 8.283, 15.142], [6.086, 8.809, 20.814], [0.487, 2.332, 16.601], [8.807, 5.31, 20.62], [2.316, 8.435, 16.806], [6.639, 6.005, 12.757], [3.609, 6.834, 13.568], [3.896, 2.797, 14.956], [5.348, 0.549, 13.323], [7.966, 5.432, 12.242], [2.381, 0.46, 18.286], [7.364, 8.506, 16.629], [9.932, 2.169, 15.677], [9.944, 8.358, 16.699], [5.135, 5.438, 14.12], [6.262, 10.216, 16.351], [8.324, 1.731, 18.685], [10.276, 5.23, 16.956], [7.116, 0.18, 14.477], [2.393, 5.657, 16.736], [8.761, 4.577, 13.186], [4.84, 2.205, 14.262], [8.788, 2.869, 15.92], [1.898, 8.767, 14.172], [9.406, 8.146, 15.392]]}, "run_times": ["melt and quench of 2 cells with the learned potential PET-MAD, 64 runs (164 atoms): 2,344 to 6,112 s each on 4 vCPUs (AMD EPYC, Intel Xeon).", "r²SCAN relaxation, 128 runs (164 atoms): 100 to 1,274 s each on 16 vCPUs (AMD EPYC, Intel Xeon).", "HSE06 single point, 4 runs (164 atoms): 484 to 896 s each on 16 vCPUs (AMD EPYC, Intel Xeon)."]}